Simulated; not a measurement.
{"formula": "Hg3CdS4", "space_group": "Pmn2_1", "property": "relaxed structure and formation energy", "method": {"name": "r²SCAN+rVV10", "program": "dft", "known_error": "On compounds with a large volume per atom in our tests, it missed measured formation enthalpies by 0.06 eV per atom and volumes by 1.7% on average. Its competing phases and elements may have used any of our builds. Put on one zero, their energies agreed within 0.13 meV per atom in nine of ten, but about one magnetic run in fifty ended in another state."}, "notes": ["A learned potential took the relaxation's first steps, and DFT finished it. No distortion of lower symmetry was looked for, except any that an order of spins or orbitals brings, so the crystal may be unstable against one.", "The values with spin–orbit coupling rest on a further run, with no atom moved. All the others leave it out.", "The hull is built from a list of measured and predicted phases of these elements, in the same method. Most of those were relaxed by a learned potential and then loosely by DFT, which in a few left the potential's cell as it was.", "A label such as Hg1 counts that element's sites, in the structure's order.", "The formation energy is relative to solid Hg, hcp Cd and orthorhombic S₈."], "caution": "Some of these results are doubtful; see the notes after them.", "structure": {"cell": {"a": 8.323, "b": 7.209, "c": 6.791}, "sites": [["Hg", "2a", 0, 0.1672, 0], ["Hg", "4b", 0.2497, 0.3333, 0.4999], ["Cd", "2a", 0, 0.8327, 0.4997], ["S", "2a", 0, 0.1641, 0.6231], ["S", "2a", 0, 0.8332, 0.1262], ["S", "4b", 0.2486, 0.6673, 0.6229]], "relaxed_in": "r²SCAN+rVV10", "before_relaxation": {"source": "a calculated one from the Alexandria database", "space_group": "Pmn2_1", "cell": {"a": 8.457, "b": 7.326, "c": 6.903}, "sites": [["Hg", "2a", 0, 0.1668, 0], ["Hg", "4b", 0.2495, 0.3331, 0.4994], ["Cd", "2a", 0, 0.8328, 0.499], ["S", "2a", 0, 0.1636, 0.6227], ["S", "2a", 0, 0.8329, 0.1258], ["S", "4b", 0.2483, 0.6675, 0.6222]]}}, "values": {"formation_energy_eV_per_atom": -0.342, "energy_above_hull_meV_per_atom": 36, "cohesive_energy_eV_per_atom": 2.32, "band_gap_eV": 0.27, "gap_is_direct": true, "least_direct_gap_eV": 0.27, "density_g_per_cm3": 6.87, "volume_Å3_per_atom": 25.47, "magnetic_order": "none", "formation_energy_with_spin_orbit_eV_per_atom": -0.35, "band_gap_with_spin_orbit_eV": 0.23, "least_direct_gap_with_spin_orbit_eV": 0.23, "dimensions_of_bonding": 3, "is_polar": true, "nearest_neighbours_Å": {"Cd–S": 2.53, "Hg–S": 2.55}, "neighbours": {"Hg1": "4 S (2 at 2.55 and 2 at 2.56 Å) [HgS₄ tetrahedron]", "Hg2": "4 S (3 at 2.55 and 1 at 2.56 Å) [HgS₄ tetrahedron]", "Cd": "4 S (3 at 2.53 and 1 at 2.54 Å) [CdS₄ tetrahedron]", "S1": "1 Cd at 2.53 Å and 3 Hg (2 at 2.55 and 1 at 2.56 Å)", "S2": "1 Cd at 2.54 Å and 3 Hg (2 at 2.55 and 1 at 2.56 Å)", "S3": "1 Cd at 2.53 Å and 3 Hg (2 at 2.55 and 1 at 2.56 Å)"}, "lowest_mixture_of_other_formulas": [{"formula": "HgS", "space_group": "P3_221", "share_of_atoms": 0.75, "formation_energy_eV_per_atom": -0.242, "structure_is_from": "the Materials Project"}, {"formula": "CdS", "space_group": "P6_3mc", "share_of_atoms": 0.25, "formation_energy_eV_per_atom": -0.786, "structure_is_from": "the Materials Project"}], "energy_above_that_mixture_meV_per_atom": 36}, "notes_on_the_results": {"notes": ["With a gap as narrow as this crystal's, r²SCAN+rVV10 can put the wrong valley lowest, as it does in Ge.", "Through its 4 S, each Hg shares corners with 8 Hg (Hg–S–Hg 109°) and 4 Cd. Through its 4 S, Cd shares corners with 12 Hg.", "Another structure of this formula, one built by analogy in space group P-43m, lies 1 meV per atom below the crystal, which counts as a tie, and has nearly the same volume.", "No moments survive from a start with parallel spins.", "The band gap is direct, at Γ.", "Spin–orbit coupling changes the gap by at most a third, and on average narrows the direct gaps by under a third of the least one, so the bands are taken not to be inverted by it.", "In r²SCAN+rVV10, a gap as narrow as this crystal's is often half the real one, or less."]}, "run_times": {"relaxation_and_ground_state": ["The learned potential PET-MAD, first guess at the structure, which DFT may not use (16 atoms): 10 s on 4 vCPUs (AMD EPYC).", "r²SCAN+rVV10 single point, 4 runs (16 atoms): from 17 s (36 k-points, light settings) to 31 s (36 k-points, spin-polarised, light settings) on 4 vCPUs (AMD EPYC), summing to 87 s.", "r²SCAN+rVV10 single point, 2 runs (16 atoms): 13 s (96 k-points) and 17 s (128 k-points) on 16 vCPUs (AMD EPYC).", "r²SCAN+rVV10 relaxation (16 atoms, 48 k-points, 5 steps): 12 s on 16 vCPUs (AMD EPYC).", "r²SCAN+rVV10 single point with band energies (16 atoms, 72 k-points, bands at 93 k-points): 25 s on 16 vCPUs (AMD EPYC).", "r²SCAN+rVV10 single point with band energies (16 atoms, 72 k-points, bands at 4 k-points): 31 s on 4 vCPUs (AMD EPYC).", "r²SCAN+rVV10+SOC single point with band energies, 2 runs (16 atoms, 36 k-points): 32 s (with a search for the band edges over many further k-points) and 36 s (bands at 11 k-points) on 16 vCPUs (AMD EPYC).", "Together these used 45 vCPU-minutes."]}}